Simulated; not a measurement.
{"formula": "Ta6Nb3Au", "space_group": "P2_1/m", "property": "electric field gradients and quadrupole couplings", "method": {"name": "r²SCAN", "program": "dft", "known_error": "These runs use's own PAW data, which differ from the ground state's."}, "notes": ["The gradients are for atoms at rest. Vzz is the tensor's principal value of largest size. A coupling is the size of eQVzz/h, for the isotope's tabulated quadrupole moment Q (Stone, IAEA, INDC(NDS)-0833, 2021). A site's number counts its element's sites in the structure's order.", "Spin–orbit coupling is left out, which can move the gradients at and beside Ta and Au. In our tests it moved some heavy elements' by next to nothing, and Bi's in Bi₂Se₃ by over half."], "caution": "Some of these results are doubtful; see the notes after them.", "values": {"sites": {"Ta1": {"Vzz_1e21_V_per_m2": -2.77, "asymmetry": 0.12, "isotope": "181Ta", "quadrupole_coupling_size_MHz": 212, "highest_NQR_line_MHz": 45.4}, "Ta2": {"Vzz_1e21_V_per_m2": 6.28, "asymmetry": 0.03, "isotope": "181Ta", "quadrupole_coupling_size_MHz": 481, "highest_NQR_line_MHz": 103}, "Ta3": {"Vzz_1e21_V_per_m2": -18.7, "asymmetry": 0.01, "isotope": "181Ta", "quadrupole_coupling_size_MHz": 1433, "highest_NQR_line_MHz": 307}, "Ta4": {"Vzz_1e21_V_per_m2": 3.91, "asymmetry": 0.77, "isotope": "181Ta", "quadrupole_coupling_size_MHz": 300, "highest_NQR_line_MHz": 60.1}, "Ta5": {"Vzz_1e21_V_per_m2": 5.42, "asymmetry": 0.65, "isotope": "181Ta", "quadrupole_coupling_size_MHz": 416, "highest_NQR_line_MHz": 85.1}, "Ta6": {"Vzz_1e21_V_per_m2": 3.23, "asymmetry": 0.12, "isotope": "181Ta", "quadrupole_coupling_size_MHz": 247, "highest_NQR_line_MHz": 52.9}, "Nb1": {"Vzz_1e21_V_per_m2": 6.13, "asymmetry": 0.38, "isotope": "93Nb", "quadrupole_coupling_size_MHz": 47.4, "highest_NQR_line_MHz": 7.81}, "Nb2": {"Vzz_1e21_V_per_m2": 1.13, "asymmetry": 0.7, "isotope": "93Nb", "quadrupole_coupling_size_MHz": 8.72, "highest_NQR_line_MHz": 1.39}, "Nb3": {"Vzz_1e21_V_per_m2": 6.02, "asymmetry": 0.13, "isotope": "93Nb", "quadrupole_coupling_size_MHz": 46.6, "highest_NQR_line_MHz": 7.76}, "Au": {"Vzz_1e21_V_per_m2": 6.6, "asymmetry": 0.04, "Vzz_axis": "at 38° to its shortest bond (to Ta)", "isotope": "197Au", "quadrupole_coupling_size_MHz": 87.3, "highest_NQR_line_MHz": 43.6}}}, "structure": {"cell": {"a": 8.006, "b": 4.728, "c": 9.895, "beta": 107.27}, "sites": [["Ta", "2e", 0.042, 0.25, 0.3945], ["Ta", "2e", 0.2562, 0.25, 0.9991], ["Ta", "2e", 0.3458, 0.25, 0.2996], ["Ta", "2e", 0.4483, 0.25, 0.591], ["Ta", "2e", 0.6463, 0.25, 0.1944], ["Ta", "2e", 0.8677, 0.25, 0.8013], ["Nb", "2e", 0.1599, 0.25, 0.7021], ["Nb", "2e", 0.7471, 0.25, 0.4988], ["Nb", "2e", 0.9454, 0.25, 0.0971], ["Au", "2e", 0.5614, 0.25, 0.8839]], "relaxed_in": "r²SCAN", "starting_structure": "a calculated one from the Alexandria database"}, "ground_state": {"method": "r²SCAN", "program": "dft", "energy_above_hull_meV_per_atom": 25, "magnetic_order": "none"}, "notes_on_the_results": {"notes": ["At Au, a coarser mesh of k-points changes the gradient by 6%.", "By Löwdin's projections in the DFT code, Au's d orbitals hold 9.40 electrons, and dxy + dx²−y² − (dxz + dyz)/2 − dz² is −0.02, with z along the axis of Vzz. These counts move charge from anions to cations, so they compare only between sites with like neighbours, and to about 0.03 electron. A positive imbalance makes Vzz more positive, but uneven p orbitals, which aren't counted, often outweigh it.", "The gradient at Au is less sure than the known error says. Those of linear gold(I) were 11 to 38% too small, and those of square-planar gold(III) up to 1.9 mm/s off, most of all where the measured one is near zero.", "At Ta1, Ta2, Ta3, Ta4, Ta5, Ta6, Nb1, Nb2 and Nb3, a coarser mesh of k-points may change the gradient by up to a quarter, or by 0.04 × 10²¹ V/m² where it is small."]}, "run_times": {"this_property": ["r²SCAN single point with electric field gradients (20 atoms, 540 k-points): 2.3 min on 16 vCPUs (Intel Xeon).", "r²SCAN single point with electric field gradients on a coarser k-mesh as a check (20 atoms, 270 k-points): 5.2 min on 4 vCPUs (Intel Xeon).", "r²SCAN single point (20 atoms, 270 k-points): 85 s on 16 vCPUs (Intel Xeon).", "Together these used 80 vCPU-minutes."]}}